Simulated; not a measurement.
{"material": "amorphous Ti₄₇Si₃₁Nb₂₂ oxide", "family": "optical oxide films and glasses", "design": {"base": "Ti", "second": "Nb", "second_percent": 22, "third": "Si", "third_percent": 31, "fourth": null, "fourth_percent": 0}, "nominal_atomic_percent": {"Nb": 7.07, "O": 67.85, "Si": 9.97, "Ti": 15.11}, "method": "One cell of this glass, which learned potentials quenched from the melt and DFT then relaxed. One cell's values scatter about the glass's. Springs kept the hot anions from pairing. So fast a quench leaves more disorder than a real glass has, and the composition may really crystallise or unmix. VASP then calculated the cells in r²SCAN+rVV10 at one k-point, without spin. A learned potential proposes how the ions follow a strain or a field, and directions in which it slides are pinned. That can leave one cell's modulus a fifth too high. The moduli are Voigt's averages, an upper bound. Neighbours are counted within 1.32 times the cation's usual distance to its three nearest anions, and their means are over the cations. The mean bond length averages each kind of bond's median. The formation energy is from the elements' crystals and molecules, with no correction. The electrons' responses are plain r²SCAN's. The spectrum is of independent electrons on a finer mesh, with the empty bands raised by HSE06's shift. Tauc's line is fitted where α is 30,000 to 200,000 per cm, and no gap is given where it ends well below the cells' lowest transitions. The index is at 633 nm, from ε∞ in a finite field, with that spectrum's dispersion.", "check_against_measurements": {"summary": "Against measurements on dense films and bulk glasses of oxides and oxynitrides, this method's mean error, and its root-mean-square error in a change, were: density 1% low and 5% (45 cases); Young's modulus 18% low and 21% (29 cases); index 1% high and 3% (34 cases); dielectric constant κ 3% low and 37% (76 cases); Tauc gap 13% low and 23% (31 cases, and 1 with no value). Over amorphous materials of all sorts, they were 1% high and 2% for 50 bond lengths, and 1% high and 13% for 53 coordination numbers. No formation energy or thermal conductivity was compared.", "properties": {"density": {"bar": "met", "least_change_taken_as_resolved": "12%"}, "Young's modulus": {"bar": "missed, with an error in a change of 21% (23% among films), against a bar of 11% and 64% for predicting no change", "least_change_taken_as_resolved": "26%"}, "refractive index": {"bar": "missed, with an error in a change of 4.1% among films, against a bar of 3.5% and 19% for predicting no change", "least_change_taken_as_resolved": "7%"}, "dielectric constant κ": {"bar": "missed, with an error in a change of 37% (45% among films), against a bar of 15% and 90% for predicting no change", "least_change_taken_as_resolved": "57%"}, "Tauc gap": {"bar": "missed, with an error in a change of 23%, against a bar of 9% and 39% for predicting no change", "least_change_taken_as_resolved": "26%"}, "mean bond length": {"bar": "missed, with an error in a change of 2.7% among films, against a bar of 2% and 22% for predicting no change", "least_change_taken_as_resolved": "4%"}, "mean coordination number": {"bar": "missed, with an error in a change of 13% (15% among films), against a bar of 10% and 69% for predicting no change", "least_change_taken_as_resolved": "17%"}}}, "atoms_in_the_cell": {"Nb": 6, "O": 65, "Si": 10, "Ti": 15}, "density_g_per_cm3": 3.488, "youngs_modulus_gpa": 77.783, "mean_coordination": 4.806, "mean_bond_length_angstrom": 1.83, "formation_energy_ev_per_atom": -3.065, "static_dielectric_constant": 15.762, "refractive_index": 2.028, "tauc_gap_ev": 4.226, "bulk_modulus_gpa": 45.032, "shear_modulus_gpa": 32.086, "electronic_dielectric_constant": 3.925, "hse06_gap_between_levels_at_gamma_ev": 4.446, "failures": [], "structure_from_the_learned_potential": {"cubic_cell_side_angstrom": 10.709, "positions_angstrom": {"Nb": [[5.243, 1.389, 9.074], [2.21, 2.768, 4.938], [6.927, 8.771, 9.105], [10.437, 9.39, 8.782], [5.018, 4.231, 5.254], [5.965, 1.234, 5.58]], "O": [[1.908, 1.533, 3.548], [9.657, 10.221, 10.366], [6.589, 3.081, 5.081], [1.201, 6.234, 2.698], [7.998, 1.176, 8.799], [2.072, 1.489, 6.362], [4.247, 2.381, 5.116], [5.826, 10.216, 9.107], [10.614, 1.912, 9.874], [5.813, 1.41, 0.205], [7.471, 7.298, 5.992], [4.944, 5.018, 3.639], [3.989, 10.658, 1.422], [5.901, 8.849, 2.471], [0.437, 8.465, 7.131], [3.546, 4.951, 1.2], [2.081, 2.802, 0.566], [9.72, 4.628, 2.893], [10.451, 10.602, 2.533], [7.215, 8.343, 0.139], [2.345, 3.956, 3.141], [4.866, 7.656, 5.647], [5.911, 7.61, 8.055], [9.99, 5.427, 8.8], [7.158, 3.881, 2.592], [5.125, 0.942, 7.13], [9.297, 2.913, 7.251], [5.816, 6.294, 1.462], [8.501, 3.343, 10.467], [8.495, 1.175, 1.394], [10.007, 7.882, 1.719], [3.326, 9.823, 3.818], [5.93, 4.048, 0.126], [4.601, 5.591, 9.26], [7.699, 1.033, 6.248], [0.378, 5.832, 6.606], [9.083, 1.94, 3.826], [0.522, 8.326, 10.053], [5.62, 3.197, 8.435], [5.968, 0.877, 2.844], [0.589, 3.453, 5.51], [4.354, 2.68, 1.969], [8.523, 5.055, 5.151], [0.863, 10.08, 4.966], [5.684, 5.402, 6.587], [1.768, 9.001, 2.073], [3.777, 7.932, 0.434], [5.893, 10.178, 4.86], [1.398, 0.124, 0.545], [3.602, 7.324, 3.261], [2.946, 9.529, 6.56], [9.906, 7.412, 4.973], [7.225, 5.353, 9.007], [8.437, 6.068, 0.9], [1.157, 3.88, 8.514], [3.065, 4.605, 5.399], [3.498, 1.402, 9.359], [1.316, 10.561, 8.632], [0.073, 4.974, 0.346], [8.069, 10.173, 3.365], [10.039, 0.286, 7.271], [1.955, 6.092, 9.718], [1.903, 7.277, 5.167], [7.861, 6.977, 3.411], [8.583, 8.845, 8.302]], "Si": [[0.72, 5.078, 9.55], [2.912, 3.502, 1.691], [5.848, 4.557, 9.291], [6.463, 10.081, 3.331], [9.039, 0.667, 2.815], [8.467, 6.662, 4.881], [4.994, 1.185, 1.578], [6.0, 7.0, 6.563], [8.833, 1.36, 7.383], [0.452, 7.3, 5.994]], "Ti": [[3.64, 8.89, 2.004], [7.183, 7.344, 1.754], [5.678, 4.484, 1.829], [8.485, 3.704, 3.833], [10.654, 4.145, 7.121], [2.574, 5.944, 3.746], [3.39, 8.551, 5.148], [1.419, 10.574, 6.718], [1.627, 1.344, 10.116], [8.658, 5.023, 10.098], [1.487, 10.47, 3.38], [3.538, 6.246, 10.551], [0.148, 9.27, 0.961], [8.962, 1.545, 10.384], [10.268, 5.986, 1.839]]}}, "structure_relaxed_by_dft": {"cubic_cell_side_angstrom": 10.732, "positions_angstrom": {"Nb": [[5.264, 1.394, 9.098], [2.226, 2.775, 4.939], [6.953, 8.793, 9.113], [10.453, 9.437, 8.801], [5.031, 4.239, 5.264], [5.978, 1.219, 5.572]], "O": [[1.934, 1.529, 3.544], [9.681, 10.235, 10.393], [6.582, 3.073, 5.072], [1.167, 6.238, 2.747], [8.021, 1.185, 8.807], [2.074, 1.52, 6.406], [4.244, 2.385, 5.137], [5.869, 10.251, 9.135], [10.636, 1.897, 9.869], [5.832, 1.422, 0.211], [7.45, 7.321, 5.978], [4.959, 5.013, 3.643], [4.004, 10.677, 1.431], [5.891, 8.867, 2.475], [0.443, 8.482, 7.168], [3.552, 4.958, 1.171], [2.073, 2.799, 0.572], [9.721, 4.616, 2.885], [10.488, 10.627, 2.537], [7.232, 8.342, 0.125], [2.366, 3.961, 3.146], [4.834, 7.667, 5.658], [5.914, 7.647, 8.063], [10.003, 5.45, 8.841], [7.176, 3.875, 2.602], [5.169, 0.954, 7.145], [9.326, 2.912, 7.248], [5.85, 6.307, 1.508], [8.53, 3.356, 10.464], [8.523, 1.184, 1.389], [10.03, 7.894, 1.703], [3.336, 9.834, 3.836], [5.961, 4.083, 0.127], [4.603, 5.607, 9.277], [7.719, 1.032, 6.239], [0.384, 5.838, 6.642], [9.105, 1.927, 3.834], [0.547, 8.366, 10.074], [5.642, 3.206, 8.473], [5.974, 0.874, 2.863], [0.601, 3.472, 5.504], [4.364, 2.688, 1.963], [8.523, 5.067, 5.152], [0.867, 10.072, 4.993], [5.683, 5.419, 6.599], [1.778, 9.024, 2.09], [3.787, 7.918, 0.466], [5.929, 10.17, 4.875], [1.41, 0.117, 0.532], [3.584, 7.327, 3.257], [2.965, 9.584, 6.604], [9.912, 7.424, 5.022], [7.231, 5.381, 9.008], [8.459, 6.074, 0.905], [1.137, 3.879, 8.546], [3.073, 4.608, 5.409], [3.515, 1.404, 9.386], [1.317, 10.605, 8.643], [0.101, 4.988, 0.371], [8.087, 10.178, 3.329], [10.061, 0.288, 7.292], [1.941, 6.116, 9.714], [1.889, 7.31, 5.199], [7.906, 6.996, 3.407], [8.608, 8.872, 8.307]], "Si": [[0.709, 5.087, 9.581], [2.921, 3.511, 1.686], [5.857, 4.578, 9.312], [6.477, 10.091, 3.337], [9.066, 0.661, 2.809], [8.473, 6.679, 4.894], [5.008, 1.19, 1.584], [5.985, 7.024, 6.57], [8.845, 1.36, 7.382], [0.445, 7.315, 6.033]], "Ti": [[3.666, 8.901, 2.014], [7.214, 7.368, 1.753], [5.7, 4.498, 1.84], [8.504, 3.701, 3.841], [10.687, 4.141, 7.128], [2.561, 5.961, 3.767], [3.36, 8.589, 5.192], [1.434, 10.626, 6.738], [1.638, 1.344, 10.13], [8.652, 5.047, 10.108], [1.491, 10.488, 3.409], [3.516, 6.257, 10.551], [0.177, 9.276, 0.956], [8.984, 1.559, 10.398], [10.272, 5.995, 1.844]]}}, "run_times": ["melt and quench on the learned potential PET-MAD-S 1.6, 6 runs (96 to 103 atoms): 5,073 to 10,421 s each on 4 vCPUs (AMD EPYC).", "r²SCAN+rVV10 relaxation in VASP, 6 runs (96 to 103 atoms): 429 to 1,678 s each on 16 vCPUs (AMD EPYC, Intel Xeon).", "r²SCAN response to a field in VASP, 4 runs (96 to 103 atoms): 1,377 to 2,047 s each on 16 vCPUs (AMD EPYC, Intel Xeon).", "r²SCAN+rVV10 force constants in VASP, 4 runs (96 to 103 atoms): 574 to 1,496 s each on 16 vCPUs (AMD EPYC).", "r²SCAN+rVV10 elastic constants in VASP, 6 runs (96 to 103 atoms): 816 to 1,555 s each on 16 vCPUs (AMD EPYC, Intel Xeon).", "HSE06 levels in VASP, 4 runs (96 to 103 atoms): 177 to 334 s each on 16 vCPUs (AMD EPYC, Intel Xeon).", "r²SCAN optical spectrum in VASP, 4 runs (96 to 103 atoms): 517 to 1,732 s each on 16 vCPUs (AMD EPYC, Intel Xeon).", "r²SCAN response to a field in VASP (again, by damped steps, as the Born charges had missed their sum rule), 2 runs (99 to 103 atoms): 2,330 to 3,014 s each on 16 vCPUs (AMD EPYC, Intel Xeon)."]}